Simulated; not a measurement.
{"property": "binding of a point defect to a dislocation", "host": "AlSb", "host_structure": "zinc-blende", "dislocation": "90° Shockley partial", "burgers_vector": "1/6⟨112⟩, 2.52 Å long", "line": "⟨110⟩", "glide_plane": "{111}", "core": "Al core", "form": "glide set, with the double-period reconstruction", "defect": "Ge in place of Sb", "series": ["Substitutes for Sb, and its vacancy, at the 90° Shockley partial (Al core; double period) in AlSb, by defect", "Ge in place of Sb at the dislocations of AlSb, by dislocation"], "definition": "The defect's energy in the perfect crystal less that at its best place found at the core, each over the same cell without it, so that a positive value means attraction. The defect is defined by the atoms added and removed, and may take any shape. The main value has the Fermi level at the middle of each method's own gap, and on each side the charge that HSE06 makes stable there, among those found. The cores' own bands keep their filling.", "cell": "A periodic cell of 576 atoms, 17.5 Å long along the line, has two straight dislocations of opposite sign, joined by a ribbon of intrinsic stacking fault. Each lies 21 Å from the nearest other, and the cell was strained to cancel its mean stress, except along the line. The two cores are chemically unlike, and can carry opposite charges, which shifts each one's electrostatic potential. One dislocation takes the defect.", "method": "Plane-wave PAW DFT in our DFT code, at 0 K, with no vibrations or spin–orbit coupling. Every run has a cutoff of 330 eV (the middle of its fade, and below the program's default for many elements), with our DFT code's larger frozen core for Sb, and Gaussian smearing of 0.01 eV. r²SCAN relaxed the structures, at its own lattice. The values in HSE06 and a dielectric-dependent r²SCAN hybrid (9.7% exact exchange, which is 1/ε∞ in r²SCAN) are single points on those. Each supercell's energy follows our DFT code's search for lower electronic states, magnetic ones included. The reference is a perfect supercell of 576 atoms with the same length along the line. Forces are under 0.02 eV/Å, at the k-point (¼, ¼, ¼). Charged cells have Kumagai and Oba's correction, with r²SCAN's static permittivity (a mean of 11.6), and the two cells are aligned by the potential at the atoms farthest from the cores. A charge counts only where our own test finds its carriers bound to the defect, and not spread through the cell or along a core. A carrier that only a hybrid's own relaxation would trap is missed.", "search": "At the core the learned potential PET-MAD made 64 relaxations, from unlike sites and from random leaps. At each charge of the main search another learned potential relaxed 44 starts. DFT relaxed 31 structures: the lowest of those and some sites picked for their strain or bonding, and at other charges its own lowest and some with a bond opened, and some for their likeness to the crystal's best. The perfect crystal was searched likewise, with 3 in DFT.", "known_errors": "This kind of calculation missed its small check against measurements. In Si, r²SCAN binds neutral O 44% and neutral B 90% more strongly than measured, and neutral Au 53% more weakly, though measurements average over sites. A weaker check of sites, mostly against images of nitride alloys, passed with 9 of 10: in eight cases in GaN, AlN and diamond (four from one experiment) r²SCAN puts the solute on the observed side of the core, as its size alone would, and in GaN it picks the dislocation that gathers more Al, but not the one that gathers more Mg. Binding energies in other hosts, and the charge levels, are unchecked. In 15 repeats, a cell with 1.8 times the atoms changed r²SCAN's binding by 0.025 eV (3%) on average, and by up to 0.08 eV (20%) for a charged dopant in GaAs. In 5, a longer line changed it by 0.016 eV (1%) on average. In 29 random cases, two searches from different seeds, one twice as wide and neither with exchanges of atoms, gave main values within 0.05 eV in 25. For a vacancy and an interstitial in SiC they differed by 0.6 and 0.7 eV (19 and 66%). In 6 cases the energy at some charge differed by over 0.1 eV, so the other charges and the levels are less sure. On 67 bindings in 14 semiconductors, r²SCAN in VASP differed by 0.024 eV (2%) on average, and at most by 0.18 eV (43%), for Cu in InP. That leaves out five in which VASP ended in another spin state, and those in which it gave no value. In 58 tests of r²SCAN, PBEsol and RPBE on small cells, these settings gave forces within 0.5% of those at 600 eV with the default cores.", "doubts": ["A charged defect's binding here includes the electrostatic potential of a charged line, which depends on the distance to the other core, and in a real crystal on its screening.", "Some of these results are doubtful; see the notes after them."], "charge": {"at_the_core": -1, "in_the_perfect_crystal": -1}, "binding_energy_eV": {"r²SCAN": -0.22, "HSE06": -0.22, "dielectric-dependent r²SCAN hybrid": -0.23}, "agreement": "All find repulsion. They span 0.01 eV, or 4% of their mean size.", "by_charge": {"+3": {"r²SCAN at the core": "4 Al at 2.40–2.48 Å, 0.0 μB, but not stable while the clean core is neutral, so the core itself may hold these carriers", "r²SCAN in the perfect crystal": "not calculated"}, "+2": {"r²SCAN at the core": "4 Al at 2.40–2.48 Å, 1.0 μB, but not stable while the clean core is neutral, so the core itself may hold these carriers", "r²SCAN in the perfect crystal": "not calculated"}, "+1": {"r²SCAN at the core": "4 Al at 2.40–2.48 Å, 0.0 μB", "r²SCAN in the perfect crystal": "leaves holes in a band"}, "0": {"r²SCAN at the core": "4 Al at 2.45–2.46 Å, 1.0 μB", "r²SCAN in the perfect crystal": "leaves holes in a band"}, "−1": {"r²SCAN at the core": "4 Al at 2.48–2.52 Å, 0.0 μB", "r²SCAN in the perfect crystal": "4 Al at 2.47 Å, 0.0 μB", "binding_eV": {"r²SCAN": -0.22, "HSE06": -0.22}}}, "charge_levels": {"about": "Transitions between the charges that count, in eV above the perfect crystal's valence edge, so with no shallow, hydrogen-like ones. HSE06 has only the charges that r²SCAN makes stable, or nearly so, in or near its gap, at the core or in the crystal. The core's are given only within the window in which the clean core stays neutral, as judged by the clean array's bands and by opening a bond to trap two carriers.", "r²SCAN": {"crystal's_gap": 1.52, "in_the_perfect_crystal": "none found", "window": [0.31, 0.85], "at_the_core": {"+1/0": 0.53, "0/−1": 0.54}, "binding_eV_with_the_Fermi_level_at_the_window's_ends": [0.23, -0.22]}, "HSE06": {"crystal's_gap": 1.79, "in_the_perfect_crystal": "none found", "window": [0.37, 1.15], "at_the_core": {"+1/−1": 0.72}, "binding_eV_with_the_Fermi_level_at_the_window's_ends": [0.49, -0.22]}}, "by_place": {"about": "r²SCAN's binding at each unlike place that it relaxed, with the charge −1 there and in the perfect crystal. It leaves out 1 where the defect didn't hold that charge or the other dislocation changed, which may be lower.", "columns": ["x from the core's middle (Å)", "y", "the clean site's volume (% over the crystal's)", "nearest atoms", "binding (eV)"], "rows": [[12.5, 10.0, 0.1, "4 Al at 2.47 Å", 0.01, "between the dislocations"], [-2.7, -4.3, 1.3, "4 Al at 2.48–2.52 Å", -0.22], [1.3, -4.2, 4.9, "4 Al at 2.50–2.54 Å", -0.24], [-3.7, 2.8, -1.0, "4 Al at 2.44–2.50 Å", -0.28], [3.7, 2.9, -3.3, "4 Al at 2.42–2.46 Å", -0.29], [-2.5, -4.1, 7.0, "4 Al at 2.51–2.58 Å", -0.29], [-4.6, -0.8, -2.9, "4 Al at 2.44–2.48 Å", -0.32], [-0.1, 2.8, -1.5, "4 Al at 2.44–2.49 Å", -0.36], [0.8, -0.7, 2.0, "4 Al at 2.46–2.53 Å", -0.46]]}, "structures_in_r²SCAN": {"about": "Of the main states. Atoms are given in Å from the guest, with z along the line, and at the core y normal to {111}. The crystal's nearest neighbours are 2.68 Å apart. A Löwdin charge depends on its basis, and suits only a comparison of the two places.", "clean_core": {"period_ang": 8.74, "in_8.74_ang_of_line": {"rings_of_3_4_5_or_7_atoms": {"5": 4, "7": 8}, "atoms_without_their_four_usual_neighbours": {"Al bonded to 1 Al and 3 Sb": 4}}, "shortest_and_longest_bonds_ang": {"Al–Sb": [2.62, 2.8], "Al–Al": [2.6, 2.6]}, "least_and_greatest_bond_angle_deg": [91, 136]}, "at_the_core": {"ang_from_the_core's_middle": 5.1, "side": "away from the extra half-plane (stretched)", "clean_site's_Voronoi_volume_percent_over_the_crystal's": 1.3, "clean_site's_neighbours": {"Al": 4}, "electron's_potential_energy_at_the_clean_site_over_the_far_atoms'_eV": 0.12, "nearest_atoms": "4 Al at 2.48–2.52 Å", "ang_off_its_site": 0.0, "host_atoms_that_moved_over_0.3_bonds": 0, "Lowdin_charge_e": -0.44, "moment_added_to_the_cell_muB": 0.0, "charge_correction_eV": 0.05, "atoms": ["Ge 0.00 0.00 0.00", "Al 0.09 -2.48 0.00", "Al 2.33 0.88 -0.13", "Al -1.20 0.86 -2.03", "Al -1.15 0.89 2.05", "Sb 1.85 3.53 -0.46", "Sb -2.39 -3.59 0.00", "Sb -3.74 0.01 2.18", "Sb 0.20 0.19 -4.33", "Sb 0.20 0.19 4.33", "Sb 1.41 -3.50 2.15", "Sb 1.42 -3.50 -2.16", "Sb -3.76 -0.03 -2.20", "Al -0.62 4.42 0.04", "Sb 4.01 0.10 1.97", "Sb -1.89 3.50 -2.10", "Sb 4.00 0.11 -2.19", "Sb -1.56 3.57 2.37"]}, "in_the_perfect_crystal": {"nearest_atoms": "4 Al at 2.47 Å", "ang_off_its_site": 0.0, "host_atoms_that_moved_over_0.3_bonds": 0, "Lowdin_charge_e": -0.46, "moment_added_to_the_cell_muB": 0.0, "charge_correction_eV": 0.05, "atoms": ["Ge 0.00 0.00 0.00", "Al 2.33 0.82 0.00", "Al 0.00 -2.47 0.00", "Al -1.17 0.82 2.02", "Al -1.16 0.82 -2.02", "Sb 1.24 -3.54 2.15", "Sb 3.75 0.01 2.15", "Sb 1.24 -3.54 -2.15", "Sb -1.26 3.52 2.17", "Sb 2.51 3.52 0.00", "Sb -2.49 -3.54 0.00", "Sb 3.75 0.01 -2.15", "Sb -3.74 0.01 -2.18", "Sb -1.26 3.52 -2.18", "Sb -3.74 0.01 2.18", "Sb -0.02 0.01 4.33", "Sb -0.01 0.01 -4.33"]}}, "notes_on_the_results": {"doubts": ["The defect is hardly bound or is repelled, so the value is only that of the best place tried, 5 Å from the core's middle, and would tend to zero farther out."]}, "run_times": ["r²SCAN relaxation of the host alone in the dipole's cell, with a search for lower electronic states, in our DFT code (576 atoms): 659 s on 32 vCPUs (AMD EPYC).", "a search of a defect's sites and shapes, with the learned potential PET-MAD, 2 runs (576 atoms): 115 to 249 s each on 16 vCPUs (AMD EPYC 9755, Intel Xeon).", "r²SCAN relaxation of the defect in the dipole's cell, with a search for lower electronic states, in our DFT code, 31 runs (576 atoms): 36 to 194 s each on one H100.", "relaxations with a learned potential, and not DFT, 8 runs (576 atoms): 4 to 6 s each on one shared H100.", "r²SCAN relaxation of the host after the guest has left, in the dipole's cell, with a search for lower electronic states, in our DFT code, 3 runs (576 atoms): 53 to 55 s each on one H100.", "HSE06 single point of the defect in the dipole's cell, with a search for lower electronic states, in our DFT code, 5 runs (576 atoms): 64 to 68 s each on one H100.", "HSE06 single point of the host alone in the dipole's cell, with a search for lower electronic states, in our DFT code (576 atoms): 63 s on one H100.", "r²SCAN relaxation of carriers that the clean core traps, in the dipole's cell, with a search for lower electronic states, in our DFT code, 2 runs (576 atoms): 35 to 84 s each on one H100.", "HSE06 single point of carriers that the clean core traps, in the dipole's cell, with a search for lower electronic states, in our DFT code (576 atoms): 69 s on one H100.", "dielectric-dependent r²SCAN hybrid single point of the defect in the dipole's cell, with a search for lower electronic states, in our DFT code (576 atoms): 94 s on one H100.", "dielectric-dependent r²SCAN hybrid single point of the host alone in the dipole's cell, with a search for lower electronic states, in our DFT code (576 atoms): 90 s on one H100.", "r²SCAN relaxation of the host alone in the perfect supercell, with a search for lower electronic states, in our DFT code (576 atoms): 31 s on one H100.", "r²SCAN relaxation of the defect in the perfect supercell, with a search for lower electronic states, in our DFT code, 3 runs (576 atoms): 38 to 68 s each on one H100.", "HSE06 single point of the defect in the perfect supercell, with a search for lower electronic states, in our DFT code (576 atoms): 65 s on one H100.", "HSE06 single point of the host alone in the perfect supercell, with a search for lower electronic states, in our DFT code (576 atoms): 67 s on one H100.", "dielectric-dependent r²SCAN hybrid single point of the defect in the perfect supercell, with a search for lower electronic states, in our DFT code (576 atoms): 94 s on one H100.", "dielectric-dependent r²SCAN hybrid single point of the host alone in the perfect supercell, with a search for lower electronic states, in our DFT code (576 atoms): 93 s on one H100."]}